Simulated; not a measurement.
{"formula": "CaAgSb", "space_group": "P6_3mc", "property": "surface energy and band edges", "of": {"face": "(0 0 0 1)", "terminations": ["Ag, with Sb at 0.70 Å beneath it as cut", "Ca, with Sb at 1.64 Å beneath it as cut"]}, "method": {"name": "r²SCAN+rVV10 on a slab", "program": "dft"}, "notes": ["The cut breaks 15.6 Ca–Sb (3.49 Å) and 5.2 Ag–Sb (3.12 Å) bonds per nm², besides 15.6 Ca–Ag (3.10 Å) and 5.2 Ca–Ca (3.82 Å) contacts, for the two new faces together.", "The slab's two sides differ, so its energy and stress are their means, and any pair of numbers is in the order of the terminations.", "The slab is bare and stoichiometric. A learned potential (PET-OMat) chose its cut.", "The values leave out spin–orbit coupling.", "The remaining notes are on the crystal's structure and ground state.", "With spin–orbit coupling a gap in r²SCAN+rVV10 is usually too narrow, so it needn't be nearer the real one than the gap without."], "caution": "Some of these results are doubtful; see the notes after them.", "values": {"mean_surface_energy_J_per_m2": null, "ionisation_energy_eV": null, "electron_affinity_eV": null}, "structure": {"cell": {"a": 4.718, "c": 7.642}, "sites": [["Ca", "2a", 0, 0, 0], ["Ag", "2b", "1/3", "2/3", 0.1928], ["Sb", "2b", "1/3", "2/3", 0.7847]], "relaxed_in": "r²SCAN+rVV10", "starting_structure": "a calculated one from the Open Quantum Materials Database", "slab": {"atoms": 18, "thickness_A": 22.9, "surface_cell": {"a": 4.72, "b": 4.72, "gamma": 120.0}}}, "ground_state": {"method": "r²SCAN+rVV10", "program": "dft", "energy_above_hull_meV_per_atom": 6, "magnetic_order": "none"}, "notes_on_the_results": {"notes": ["As cut, the slab seems to have an electric field inside, from a polar cut or from charge that passes between its sides, and it wasn't relaxed. Another termination of this face needn't have one. Such a field tilts a slab's levels, and makes its energy depend on its thickness. So its figures are unreliable, and none is given as a value.", "The remaining notes are on the crystal's structure and ground state.", "The crystal lies 6 meV per atom above another structure of this formula, one built by analogy with a form of CaAgAs, in space group P-62m.", "In r²SCAN+rVV10, a gap as narrow as this crystal's is often half the real one, or less."], "on_the_method": {"known_error": "None applies, since it gives no value."}}, "run_times": {"this_property": ["The learned potential PET-OMat, first guess at the structure, which DFT may not use (6 atoms): 9 s on 4 vCPUs (AMD EPYC).", "The learned potential PET-OMat, screening and relaxations of candidate slabs, 5 runs (at most 128 atoms): from 44 s (1 face) to 3.4 min (12 faces) on 16 vCPUs, summing to 7.0 min.", "r²SCAN+rVV10 single point, 22 runs: from 15 s (18 atoms, 144 k-points, cell with vacuum) to 9.9 min (84 atoms, 30 k-points, cell with vacuum) on 16 vCPUs, summing to 37 min.", "r²SCAN+rVV10 single point, 15 runs: from 4 s (6 atoms, 180 k-points) to 98 s (6 atoms, 1,512 k-points) on 4 vCPUs (AMD EPYC), summing to 6.7 min.", "r²SCAN+rVV10 relaxation in a fixed cell, 9 runs (cell with vacuum): from 22 s (24 atoms, 15 k-points, 6 steps) to 3.4 min (84 atoms, 16 k-points, 2 steps) on 16 vCPUs, summing to 10 min.", "r²SCAN+rVV10 single point with band energies, 4 runs (cell with vacuum): from 60 s (36 atoms, 24 k-points, bands at 22 k-points) to 6.2 min (84 atoms, 30 k-points, bands at 14 k-points) on 16 vCPUs, summing to 12 min.", "r²SCAN+rVV10 single point with band energies (6 atoms, 144 k-points, bands at 1 k-point): 5 s on 4 vCPUs (AMD EPYC).", "HSE06 single point (6 atoms, 144 k-points): 18 s on 16 vCPUs (AMD EPYC).", "HSE06 single point, 3 runs (cell with vacuum): from 48 s (30 atoms, 6 k-points) to 63 s (24 atoms, 12 k-points) on 16 vCPUs (AMD EPYC), summing to 2.8 min.", "Together these used 19 vCPU-hours.", "These runs were for 9 cuts of its faces together."]}}